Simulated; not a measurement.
{"series": "Permittivity and gap: rutile TiO₂ with n times 1 Gd for Ti and 1 interstitial H, in the lowest arrangement found, stress-free", "what_changes": "the share", "about": "These values are gathered from the members' own records, and the series may have further members that aren't given here. A pair of members is compared in the methods that have both. The methods disagree on it if two put it in opposite orders, each by more than any stated margin, and it's otherwise too close to tell if one is within that margin. Signs are counted likewise. A percentage is null where the mean size is within the margin. Agreement between methods doesn't show that they're right.", "quantities": [{"quantity": "1000 over the mean static permittivity", "methods_and_checks": [{"for": ["n = 0"], "about": "DFT in VASP at 0 K, in small ordered cells, from structures that the learned potential PET-MAD proposed. Each functional has its own relaxations. A ferroelectric cell's permittivity is that of one frozen domain. So a dopant or strain that makes it more polar can lower it here, and yet raise it at room temperature, by bringing the Curie point nearer. No such permittivity has a check against measurements. Of the checks against measurements that bear on such cells, r²SCAN+rVV10 passed 1 and missed 2, as the members' records say. Undoped rutile TiO₂ is much too soft here. Its permittivity in r²SCAN+rVV10 is about 270 along a and 440 along c, against a measured 90 and 167 at room temperature, and 115 and 251 at 4 K (Samara and Peercy). So it probably turns polar too readily with strain or dopants. In PBEsol even the stress-free crystal distorts, by its vibration at (½, ½, ¼), which the real one doesn't."}, {"for": ["n = 1 in 16 formula units, Ti₁₅GdHO₃₂", "n = 1 in 8 formula units, Ti₇GdHO₁₆"], "about": "DFT in VASP at 0 K, in small ordered cells, from structures that the learned potential PET-MAD proposed. Each functional has its own relaxations. A ferroelectric cell's permittivity is that of one frozen domain. So a dopant or strain that makes it more polar can lower it here, and yet raise it at room temperature, by bringing the Curie point nearer. No such permittivity has a check against measurements. Of the checks against measurements that bear on such cells, r²SCAN+rVV10 passed 1 and missed 3, as the members' records say. It missed the check of changes with doping and alloying. A doped cell is one arrangement in one shape of cell, either of which can decide the sign of a change. Undoped rutile TiO₂ is much too soft here. Its permittivity in r²SCAN+rVV10 is about 270 along a and 440 along c, against a measured 90 and 167 at room temperature, and 115 and 251 at 4 K (Samara and Peercy). So it probably turns polar too readily with strain or dopants. In PBEsol even the stress-free crystal distorts, by its vibration at (½, ½, ¼), which the real one doesn't."}], "members": [{"member": "n = 0", "note": "Its own record lists a doubt.", "r²SCAN+rVV10": 3.1, "PBEsol": 2.1, "LDA": 4.1}, {"member": "n = 1 in 16 formula units, Ti₁₅GdHO₃₂", "note": "By formal charges, its ions' shifts give a polarisation in µC/cm² of 8.9 in r²SCAN+rVV10, 11.2 in PBEsol and 8.7 in the LDA. Its own record lists a doubt.", "r²SCAN+rVV10": 5.8, "PBEsol": 5.1, "LDA": 6.4}, {"member": "n = 1 in 8 formula units, Ti₇GdHO₁₆", "note": "By formal charges, its ions' shifts give a polarisation in µC/cm² of 18.4 in r²SCAN+rVV10, 19.3 in PBEsol and 17.2 in the LDA. Its own record lists a doubt.", "r²SCAN+rVV10": 16.6, "PBEsol": 16.4, "LDA": 16.9}], "agreement": {"margin": 0.4, "all methods": {"on_each_member's_sign": {"agree": 3, "disagree": 0}, "on_each_pair's_order": {"agree": 3, "disagree": 0}}, "PBEsol against r²SCAN+rVV10": {"on_each_member's_sign": {"agree": 3, "disagree": 0}, "on_each_pair's_order": {"agree": 3, "disagree": 0}, "mean_difference": -0.633, "mean_absolute_difference_as_percent_of_the_mean_size": 7.5, "mean_absolute_difference_in_changes_between_members_as_percent_of_their_mean_size": 5.9}, "LDA against r²SCAN+rVV10": {"on_each_member's_sign": {"agree": 3, "disagree": 0}, "on_each_pair's_order": {"agree": 3, "disagree": 0}, "mean_difference": 0.633, "mean_absolute_difference_as_percent_of_the_mean_size": 7.5, "mean_absolute_difference_in_changes_between_members_as_percent_of_their_mean_size": 5.2}}}, {"quantity": "the permittivity between fields of ±1 MV/cm along the most polarisable axis", "methods_and_checks": [{"for": ["n = 0"], "about": "DFT in VASP at 0 K, in small ordered cells, from structures that the learned potential PET-MAD proposed. Each functional has its own relaxations. Of the checks against measurements that bear on such cells, r²SCAN+rVV10 passed none and missed 1, as the members' records say."}, {"for": ["n = 1 in 16 formula units, Ti₁₅GdHO₃₂", "n = 1 in 8 formula units, Ti₇GdHO₁₆"], "about": "DFT in VASP at 0 K, in small ordered cells, from structures that the learned potential PET-MAD proposed. Each functional has its own relaxations. Of the checks against measurements that bear on such cells, r²SCAN+rVV10 passed none and missed 1, as the members' records say. A doped cell is one arrangement in one shape of cell, either of which can decide the sign of a change."}], "members": [{"member": "n = 0", "note": "Its own record lists a doubt.", "r²SCAN+rVV10": 304.0, "PBEsol": 415.0, "LDA": 272.0}, {"member": "n = 1 in 16 formula units, Ti₁₅GdHO₃₂", "note": "The field switches it in every functional. Its own record lists a doubt.", "r²SCAN+rVV10": 260.0, "PBEsol": 323.0, "LDA": 222.0}, {"member": "n = 1 in 8 formula units, Ti₇GdHO₁₆", "note": "Its own record lists a doubt.", "r²SCAN+rVV10": 66.6, "PBEsol": 69.9, "LDA": 69.3}], "agreement": {"margin": 8.2, "all methods": {"on_each_member's_sign": {"agree": 3, "disagree": 0}, "on_each_pair's_order": {"agree": 3, "disagree": 0}}, "PBEsol against r²SCAN+rVV10": {"on_each_member's_sign": {"agree": 3, "disagree": 0}, "on_each_pair's_order": {"agree": 3, "disagree": 0}, "mean_difference": 59.1, "mean_absolute_difference_as_percent_of_the_mean_size": 28.1, "mean_absolute_difference_in_changes_between_members_as_percent_of_their_mean_size": 45.4}, "LDA against r²SCAN+rVV10": {"on_each_member's_sign": {"agree": 3, "disagree": 0}, "on_each_pair's_order": {"agree": 3, "disagree": 0}, "mean_difference": -22.4, "mean_absolute_difference_as_percent_of_the_mean_size": 11.5, "mean_absolute_difference_in_changes_between_members_as_percent_of_their_mean_size": 17.1}}}, {"quantity": "the gap, in eV", "methods_and_checks": [{"for": ["n = 0"], "about": "DFT in VASP at 0 K, in small ordered cells, from structures that the learned potential PET-MAD proposed. Each functional has its own relaxations, but for the hybrids and any G₀W₀, which are on the r²SCAN+rVV10 structures. Of the checks against measurements that bear on such cells, HSE06 passed 1 and missed none, as the members' records say."}, {"for": ["n = 1 in 16 formula units, Ti₁₅GdHO₃₂", "n = 1 in 8 formula units, Ti₇GdHO₁₆"], "about": "DFT in VASP at 0 K, in small ordered cells, from structures that the learned potential PET-MAD proposed. Each functional has its own relaxations, but for the hybrids and any G₀W₀, which are on the r²SCAN+rVV10 structures. Of the checks against measurements that bear on such cells, HSE06 passed 1 and missed none, as the members' records say. A doped cell is one arrangement in one shape of cell, either of which can decide the sign of a change."}], "members": [{"member": "n = 0", "note": "Its own record lists a doubt.", "r²SCAN+rVV10": 2.21, "PBEsol": 1.87, "LDA": 1.84, "HSE06": 3.4, "dielectric-dependent hybrid": 3.0, "G₀W₀": 3.56}, {"member": "n = 1 in 16 formula units, Ti₁₅GdHO₃₂", "note": "Its own record lists a doubt.", "r²SCAN+rVV10": 2.31, "PBEsol": 1.98, "LDA": 1.94, "HSE06": 3.5, "dielectric-dependent hybrid": 3.2}, {"member": "n = 1 in 8 formula units, Ti₇GdHO₁₆", "note": "Its own record lists a doubt.", "r²SCAN+rVV10": 2.65, "PBEsol": 2.32, "LDA": 2.23, "HSE06": 3.84, "dielectric-dependent hybrid": 3.69}], "agreement": {"margin": 0.02, "all methods": {"on_each_member's_sign": {"agree": 3, "disagree": 0}, "on_each_pair's_order": {"agree": 3, "disagree": 0}}, "PBEsol against r²SCAN+rVV10": {"on_each_member's_sign": {"agree": 3, "disagree": 0}, "on_each_pair's_order": {"agree": 3, "disagree": 0}, "mean_difference": -0.333, "mean_absolute_difference_as_percent_of_the_mean_size": 13.9, "mean_absolute_difference_in_changes_between_members_as_percent_of_their_mean_size": 2.3}, "LDA against r²SCAN+rVV10": {"on_each_member's_sign": {"agree": 3, "disagree": 0}, "on_each_pair's_order": {"agree": 3, "disagree": 0}, "mean_difference": -0.387, "mean_absolute_difference_as_percent_of_the_mean_size": 16.2, "mean_absolute_difference_in_changes_between_members_as_percent_of_their_mean_size": 11.4}, "HSE06 against r²SCAN+rVV10": {"on_each_member's_sign": {"agree": 3, "disagree": 0}, "on_each_pair's_order": {"agree": 3, "disagree": 0}, "mean_difference": 1.19, "mean_absolute_difference_as_percent_of_the_mean_size": 49.8, "mean_absolute_difference_in_changes_between_members_as_percent_of_their_mean_size": 0.0}, "dielectric-dependent hybrid against r²SCAN+rVV10": {"on_each_member's_sign": {"agree": 3, "disagree": 0}, "on_each_pair's_order": {"agree": 3, "disagree": 0}, "mean_difference": 0.907, "mean_absolute_difference_as_percent_of_the_mean_size": 37.9, "mean_absolute_difference_in_changes_between_members_as_percent_of_their_mean_size": 56.8}}}]}